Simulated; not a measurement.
{"material": "amorphous Al₀.₆Ge₀.₄O₁.₇ on GaN", "family": "amorphous insulators on GaN and silicon carbide", "design": {"channel": "GaN", "host": "Al", "guest": "Ge", "share": 0.4, "nitrogen": 0}, "what": "band alignment of amorphous Al₀.₆Ge₀.₄O₁.₇ on GaN(0001)", "method": "The line-up is the mean of 10 stacks in r²SCAN, and the insulator's edges are the median of 6 vibrating cells in dielectric-dependent PBE0. All were quenched with the learned potential PET-MAD. The channel's edges are HSE06's, with spin–orbit coupling. The code is our DFT code, but for the channel's lattice and spin–orbit shift and the permittivity, which are VASP's. The interfaces are abrupt, with no interlayer. A stack has a gap if r²SCAN gives it over 0.3 eV at its one k-point. The others are averaged in, and the barriers are unsound if they are the majority. The optical permittivity is from r²SCAN in VASP.", "check_against_measurements": {"summary": "Barriers for holes were compared with 18 photoemission values from three groups, mostly of simple oxides on GaN. A change of insulator within one group's values was 0.63 eV off, against 1.03 eV for predicting no change, but among the metal oxides alone it was hardly better than predicting no change. Barriers for electrons failed the same check (1.6 eV off, no better than no change), and oxynitrides, the interface's own dipole and the other properties are unchecked.", "properties": {"barrier for holes": {"bar": "missed, with an error in a change of 0.63 eV, where 0.5 was allowed and predicting no change gives 1.03", "least_change_taken_as_resolved": "0.65 eV"}}, "failed": {"barrier for electrons": "an error in a change of 1.63 eV, against a bar of 0.50 and 1.60 for predicting no change"}}, "known_limit": "Against 12 measured cases on GaN and SiC, ten of this method's conduction edges were within about 0.8 eV, as often high as low. MgO's was about 3 eV too low, and that of an oxide of Al and Ti 1.5 eV too high. So a change in the barrier for electrons between insulators was no better than predicting none.", "caveats": ["By our own rule, a cell is partly crystallised if its cations' strongest Bragg peak is over half a perfect crystal's. Glassy ones have 0.15 to 0.4 of it, and some lie between.", "The hybrid's gaps of these glasses can miss those of real films by about 2 eV either way. Silica's is 9.9 eV against a measured 8.9 (Afanas'ev and Stesmans, 2000), and MgO's barriers on GaN are 2.3 eV for holes and 0.1 for electrons, against a measured 1.2 and 2.8 (Supardan and colleagues, 2019)."], "against_photoemission": "This very pair wasn't compared. In the check's Al₂O₃ on GaN, the insulator's conduction edge over the channel's valence edge is 0.13 eV above the median of 3 series of measurements (whose values span 0.8 eV), and the barrier for holes is within 0.1 eV of the median of 2 series of measurements (whose values span 0.8 eV). In the check's Al₀.₆₄Ti₀.₃₆O₁.₆₈ on GaN, the insulator's conduction edge over the channel's valence edge is 1.55 eV above one group's measured value, and the barrier for holes is 0.66 eV above one group's measured value. This design may miss by another amount.", "percent_of_stacks_with_a_gap": 100.0, "channel_gap_ev": 3.154, "values": {"electron_barrier_ev": 1.749, "hole_barrier_ev": 1.869, "insulator_gap_ev": 6.772, "density_g_cm3": 3.265, "optical_permittivity": 2.612}, "standard_errors_of_sampling": {"electron_barrier_ev": 0.168, "hole_barrier_ev": 0.128, "insulator_gap_ev": 0.147, "density_g_cm3": 0.044, "optical_permittivity": 0.017}, "partly_crystallised_but_counted_with_the_rest": {"stacks": "0 of 10", "cells_of_the_glass": "0 of 6"}, "definitions": "The barrier for holes is the channel's valence edge less the insulator's, and that for electrons is the insulator's conduction edge less the channel's. By our own rule, the glass's valence edge passes over one filled level for every 20 anions, which in oxides usually puts it 0.2 to 0.7 eV under the highest, and with nitrogen can put it further. Its conduction edge passes over up to as many empty levels that are spread over fewer than ten atoms.", "run_times": ["r²SCAN and HSE06 on the channel's crystal in our DFT code (4 atoms): 11 s on 16 vCPUs (Intel Xeon).", "melt, quench and vibrations of the glass with PET-MAD, 6 runs (116 atoms): 2,377 to 3,209 s each on 4 vCPUs (AMD EPYC).", "r²SCAN relaxation of the glass in our DFT code, 6 runs (116 atoms): 170 to 387 s each on 16 vCPUs (AMD EPYC, Intel Xeon).", "levels of the glass in our DFT code, once with HSE06 and twice with dielectric-dependent PBE0, 6 runs (116 atoms): 204 to 743 s each on 16 vCPUs (AMD EPYC, Intel Xeon).", "melt and quench of the insulator on the channel with PET-MAD, 10 runs (304 atoms): 1,402 to 1,992 s each on 16 vCPUs (AMD EPYC).", "r²SCAN relaxation of the stack in our DFT code, 10 runs (394 atoms): 361 to 663 s each on 16 vCPUs (AMD EPYC, Intel Xeon)."]}